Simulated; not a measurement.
{"formula": "V2WMo3", "space_group": "Cmmm", "property": "relaxed structure and formation energy", "method": {"name": "r²SCAN", "program": "dft", "known_error": "On alloys and other crystals with few anions or none in our tests, it missed measured formation enthalpies by 0.05 eV per atom and volumes by 1.5% on average. Its competing phases and elements may have used any of our builds. Put on one zero, their energies agreed within 0.13 meV per atom in nine of ten, but about one magnetic run in fifty ended in another state."}, "notes": ["A learned potential took the relaxation's first steps, and DFT finished it. No distortion of lower symmetry was looked for, except any that an order of spins or orbitals brings, so the crystal may be unstable against one.", "The values with spin–orbit coupling rest on a further run, with no atom moved. All the others leave it out.", "The hull is built from a list of measured and predicted phases of these elements, in the same method. Most of those were relaxed by a learned potential and then loosely by DFT, which in a few left the potential's cell as it was.", "In our tests the cohesive energies of 22 transition metals missed by 0.4 eV per atom on average, and a compound carries its elements' errors in proportion.", "The states at the Fermi level are averaged over about 0.1 eV.", "A label such as Mo1 counts that element's sites, in the structure's order.", "The formation energy is relative to bcc V, bcc W and bcc Mo.", "Our list of phases has no other structure of this formula, so none was compared."], "values": {"formation_energy_eV_per_atom": -0.103, "energy_above_hull_meV_per_atom": 21, "cohesive_energy_eV_per_atom": 5.8, "band_gap_eV": 0.0, "states_at_fermi_level_per_eV_per_atom": 0.48, "unenhanced_sommerfeld_coefficient_mJ_per_K2_per_mol_of_atoms": 1.13, "density_g_per_cm3": 10.69, "volume_Å3_per_atom": 14.84, "magnetic_order": "none", "formation_energy_with_spin_orbit_eV_per_atom": -0.098, "band_gap_with_spin_orbit_eV": 0.0, "states_at_fermi_level_with_spin_orbit_per_eV_per_atom": 0.48, "dimensions_of_bonding": 3, "is_polar": false, "nearest_neighbours_Å": {"V–Mo": 2.66, "W–Mo": 2.68}, "neighbours": {"V": "8 Mo (2 at 2.66, 2 at 2.67 and 4 at 3.10 Å), 3 W (2 at 2.69 and 1 at 3.10 Å) and 3 V (2 at 2.70 and 1 at 3.09 Å)", "W": "8 Mo (4 at 2.68 and 4 at 3.10 Å) and 6 V (4 at 2.69 and 2 at 3.10 Å)", "Mo1": "4 V at 2.67 Å, 6 Mo (4 at 2.70 and 2 at 3.08 Å) and 4 W at 3.10 Å", "Mo2": "6 V (2 at 2.66 and 4 at 3.10 Å), 6 Mo (4 at 2.67 to 2.70 and 2 at 3.08 to 3.13 Å) and 2 W at 2.68 Å"}, "lowest_mixture_of_other_formulas": [{"formula": "VMo2", "space_group": "I4/mmm", "share_of_atoms": 0.5, "formation_energy_eV_per_atom": -0.131, "structure_is_from": "Alexandria"}, {"formula": "VWMo", "space_group": "I4mm", "share_of_atoms": 0.5, "formation_energy_eV_per_atom": -0.117, "structure_is_from": "OQMD"}], "energy_above_that_mixture_meV_per_atom": 21}, "structure": {"cell": {"a": 4.403, "b": 9.296, "c": 4.352}, "sites": [["V", "4i", 0, 0.3338, 0], ["W", "2a", 0, 0, 0], ["Mo", "2c", 0.5, 0, 0.5], ["Mo", "4j", 0, 0.1683, 0.5]], "relaxed_in": "r²SCAN", "before_relaxation": {"source": "a calculated one from the Alexandria database", "space_group": "Cmmm", "cell": {"a": 4.422, "b": 9.347, "c": 4.379}, "sites": [["V", "4i", 0, 0.3338, 0], ["W", "2a", 0, 0, 0], ["Mo", "2c", 0.5, 0, 0.5], ["Mo", "4j", 0, 0.1685, 0.5]]}}, "notes_on_the_results": {"notes": ["The relaxed crystal is itself among the listed phases, one from Alexandria.", "No lower state came from starting with parallel or opposed spins."]}, "run_times": {"relaxation_and_ground_state": ["The learned potential PET-OMat, first guess at the structure, which DFT may not use (6 atoms): 13 s on 4 vCPUs (AMD EPYC).", "r²SCAN single point, 12 runs: from 8 s (6 atoms, 90 k-points, spin-polarised) to 24 s (12 atoms, 180 k-points, spin-polarised, light settings) on 4 vCPUs (AMD EPYC), summing to 3.1 min.", "r²SCAN relaxation (6 atoms, 432 k-points, 5 steps): 15 s on 4 vCPUs (AMD EPYC).", "r²SCAN relaxation (6 atoms, 972 k-points, 4 steps): 9 s on 16 vCPUs (AMD EPYC).", "r²SCAN single point with band energies (6 atoms, 504 k-points, bands at 370 k-points): 10 s on 16 vCPUs (AMD EPYC).", "r²SCAN single point with density of states (6 atoms, 256 k-points, 2,048-point k-mesh for the density of states): 18 s on 4 vCPUs (AMD EPYC).", "r²SCAN+SOC single point with density of states (6 atoms, 256 k-points, 2,048-point k-mesh for the density of states): 23 s on 16 vCPUs (AMD EPYC).", "Together these used 27 vCPU-minutes."]}}